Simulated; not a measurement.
{"material": "Pnma NiSi(011) on Fm-3m CoSi₂(111)", "family": "joints between two conductors", "design": {"substrate": "CoSi2", "film": "NiSi", "fit": 1}, "method": "One abrupt interface between two stoichiometric slabs in vacuum, at 0 K, with the film strained to the substrate. Each crystal was relaxed beforehand in r²SCAN+rVV10 in VASP. The learned potential PET-MAD ranked its faces and endings, and with D3 chose the arrangement, and but for a ferromagnet set the film's thinning and inner displacements and each slab's far face, which DFT holds as they are. r²SCAN+rVV10 in our DFT code (PAW, 480 eV, dipole correction) relaxed up to 6 Å on each side of the interface, and the same atoms of each slab alone, for up to three pairs of endings. The values are those of the pair with the highest work of separation less what its two cuts cost in the potential.", "check_against_measurements": {"summary": "The works were compared with published values for 30 pairs. The 6 pairs of solid elements, whose values rest on estimated surface energies, were 0.27 J/m² off (root mean square), but the 24 of a metal on a carbide, nitride or boride, mostly measured as liquid drops and then raised by 28% (the median by which the solid metals' calculated surface energies exceed their liquids' measured surface tensions), were 1.3 J/m² too high on average, and their differences hardly beat predicting none (1.15 against 1.26 J/m²). The work functions of 41 faces, nearly all of elements, were 0.31 eV off, and 0.11 eV too low on average. Works between other compounds, and the distance, are unchecked. About a fifth of the library was added after this comparison: most of its magnets, ordered alloys and semimetals, every crystal of over 24 atoms, and those with Pr, Nd or a noble gas.", "properties": {"work of separation": {"bar": "missed, with an error in a change of 1.18 J/m², against a bar of 0.45 and 1.44 for predicting no change", "least_change_taken_as_resolved": "1.45 J/m²"}, "contact potential": {"bar": "missed, with an error in a change of 0.41 eV, against a bar of 0.30 and 0.82 for predicting no change", "least_change_taken_as_resolved": "0.45 eV"}}}, "warnings": ["Nothing tests whether the two crystals would react, or whether this interface could be grown. Other faces, endings or oxygen contents can give very different values."], "substrate": {"formula": "CoSi2", "space_group": "Fm-3m", "lattice_lengths_A": [5.308, 5.308, 5.308], "face": "(111)", "cells_in_the_ending": 1, "outer_planes_before_relaxing": "Si, Co at 0.8 Å, Si at 1.5 Å", "bare_work_function_eV": 5.23}, "film": {"formula": "NiSi", "space_group": "Pnma", "lattice_lengths_A": [5.109, 3.329, 5.567], "face": "(011)", "cells_in_the_ending": 1, "outer_planes_before_relaxing": "Si₂, Ni₂ at 0.8 Å, Ni₂ at 1.1 Å, Si₂ at 1.9 Å", "bare_work_function_eV": 4.79}, "fit": "3 cells of NiSi(011) on 8 of CoSi₂(111), with [01-1] along [1-21], in 97.6 Å² and 216 atoms; the film is strained by +0.2% and −2.1% in the plane and +1.2% along its normal", "values": {"work_of_separation_J_per_m2": 2.94, "shortest_distance_across_A": 2.23, "contact_potential_eV": -0.44}, "standard_errors": {}, "definitions": {"work_of_separation_J_per_m2": "The energy to part the interface into two relaxed slabs, with the film still strained.", "shortest_distance_across_A": "The shortest distance between an atom of the substrate and one of the film.", "contact_potential_eV": "The film's work function less the substrate's, on the bare faces that join."}, "search": ["the learned potential PET-MAD, with D3's dispersion, relaxed 32 placings, and has a work of separation of 3.02 J/m² for this one", "CoSi₂ ends, before relaxing and in one cell of its face, in Si, Co at 0.8 Å, Si at 1.5 Å", "NiSi ends, before relaxing and in one cell of its face, in Si₂, Ni₂ at 0.8 Å, Ni₂ at 1.1 Å, Si₂ at 1.9 Å"], "other_endings": [], "bonding": "shortest distance across 2.23 Å (Si–Co, the film's atom first); contacts within 1.17 times their covalent radii and 0.7 Å of both atoms' shortest: Si–Co 6.1 per nm² at 2.23–2.37 Å, Si–Si 8.2 per nm² at 2.36–2.56 Å, Ni–Si 10.2 per nm² at 2.36–2.55 Å, Ni–Co 2.0 per nm² at 2.75 Å", "structure": {"cell_A": [[0.0, 6.501, 0.0], [-15.013, 0.0, 0.0], [0.0, 0.0, 38.4]], "symbols": "Si Co Si Si Co Si Si Co Si Si Co Si Si Co Si Si Co Si Si Co Si Si Co Si Si Co Si Si Co Si Si Co Si Si Co Si Si Co Si Si Co Si Si Co Si Si Co Si Si Co Si Si Co Si Si Co Si Si Co Si Si Co Si Si Co Si Si Co Si Si Co Si Si Co Si Si Co Si Si Co Si Si Co Si Si Co Si Si Co Si Si Co Si Si Co Si Si Si Ni Ni Ni Ni Si Si Si Si Ni Ni Ni Ni Si Si Si Si Ni Ni Ni Ni Si Si Si Si Ni Ni Ni Ni Si Si Si Si Ni Ni Ni Ni Si Si Si Si Ni Ni Ni Ni Si Si Si Si Ni Ni Ni Ni Si Si Si Si Ni Ni Ni Ni Si Si Si Si Ni Ni Ni Ni Si Si Si Si Ni Ni Ni Ni Si Si Si Si Ni Ni Ni Ni Si Si Si Si Ni Ni Ni Ni Si Si Si Si Ni Ni Ni Ni Si Si Si Si Ni Ni Ni Ni Si Si Si Si Ni Ni Ni Ni Si Si", "substrate_atoms": 96, "positions_from_the_learned_potential_A": [[-11.27, 2.17, 6.64], [-11.26, 6.5, 7.26], [-9.39, 1.08, 8.04], [-11.26, 0.0, 9.56], [-9.39, 1.08, 10.34], [-11.26, 2.17, 11.1], [-9.41, 1.1, 12.62], [-11.31, 2.18, 13.4], [-11.27, 0.01, 14.14], [-11.3, 2.23, 15.66], [-11.24, 6.49, 16.4], [-9.42, 1.08, 16.93], [-13.14, 5.42, 6.64], [-13.14, 3.25, 7.26], [-11.26, 4.33, 8.04], [-13.14, 3.25, 9.56], [-11.27, 4.33, 10.34], [-13.14, 5.42, 11.1], [-11.29, 4.34, 12.62], [-13.16, 5.41, 13.44], [-13.16, 3.26, 14.23], [-13.14, 5.41, 15.71], [-13.18, 3.29, 16.65], [-11.2, 4.38, 17.27], [-7.51, 2.17, 6.64], [-7.51, 6.5, 7.26], [-5.63, 1.08, 8.04], [-7.51, 0.0, 9.56], [-5.64, 1.08, 10.34], [-7.51, 2.17, 11.1], [-5.63, 1.08, 12.62], [-7.51, 2.15, 13.39], [-7.52, 6.48, 14.13], [-7.48, 2.12, 15.66], [-7.55, 6.43, 16.46], [-5.67, 0.98, 17.1], [-9.39, 5.42, 6.64], [-9.39, 3.25, 7.26], [-7.51, 4.33, 8.04], [-9.39, 3.25, 9.56], [-7.51, 4.33, 10.34], [-9.39, 5.42, 11.1], [-7.51, 4.33, 12.62], [-9.4, 5.43, 13.36], [-9.39, 3.25, 14.07], [-9.39, 5.36, 15.61], [-9.4, 3.22, 16.33], [-7.47, 4.23, 17.11], [-3.76, 2.17, 6.64], [-3.76, 6.5, 7.26], [-1.88, 1.08, 8.04], [-3.76, 0.0, 9.56], [-1.88, 1.08, 10.34], [-3.76, 2.17, 11.1], [-1.86, 1.09, 12.62], [-3.74, 2.18, 13.36], [-3.75, 0.0, 14.07], [-3.75, 2.11, 15.61], [-3.75, 6.47, 16.33], [-1.94, 1.13, 17.28], [-5.64, 5.42, 6.64], [-5.63, 3.25, 7.26], [-3.76, 4.33, 8.04], [-5.63, 3.25, 9.56], [-3.76, 4.33, 10.34], [-5.63, 5.42, 11.1], [-3.73, 4.35, 12.62], [-5.64, 5.4, 13.39], [-5.62, 3.23, 14.13], [-5.66, 5.37, 15.66], [-5.59, 3.18, 16.46], [-3.73, 4.34, 16.93], [-0.01, 2.17, 6.64], [-0.0, 6.5, 7.26], [-13.14, 1.08, 8.04], [-0.0, 0.0, 9.56], [-13.14, 1.08, 10.34], [-0.0, 2.17, 11.1], [-13.15, 1.07, 12.63], [-15.0, 2.16, 13.45], [-15.0, 0.01, 14.22], [-0.0, 2.16, 15.71], [-14.98, 0.04, 16.65], [-12.98, 1.15, 17.1], [-1.88, 5.42, 6.64], [-1.88, 3.25, 7.26], [-0.0, 4.33, 8.04], [-1.88, 3.25, 9.56], [-0.01, 4.33, 10.34], [-1.88, 5.42, 11.1], [-15.0, 4.32, 12.63], [-1.83, 5.43, 13.4], [-1.88, 3.26, 14.14], [-1.84, 5.48, 15.66], [-1.9, 3.25, 16.41], [-0.15, 4.4, 17.09], [-1.97, 5.85, 31.75], [-1.16, 2.59, 31.76], [-2.83, 1.3, 31.01], [-5.31, 4.55, 31.01], [-2.75, 3.93, 30.77], [-0.38, 0.68, 30.76], [-3.73, 5.86, 30.04], [-4.41, 2.62, 30.04], [-1.9, 0.91, 29.0], [-1.24, 4.16, 29.0], [-2.87, 2.84, 28.23], [-5.27, 6.09, 28.23], [-2.78, 5.53, 27.9], [-0.35, 2.28, 27.9], [-3.72, 0.96, 27.1], [-4.42, 4.21, 27.1], [-1.92, 2.61, 26.16], [-1.22, 5.86, 26.16], [-2.86, 4.55, 25.36], [-5.28, 1.3, 25.37], [-2.78, 0.72, 25.02], [-0.36, 3.97, 25.02], [-3.71, 2.66, 24.22], [-4.43, 5.91, 24.22], [-1.9, 4.32, 23.27], [-1.19, 1.06, 23.26], [-2.84, 6.25, 22.46], [-5.26, 3.04, 22.53], [-2.75, 2.44, 22.16], [-0.36, 5.69, 22.11], [-3.69, 4.36, 21.34], [-4.39, 1.14, 21.42], [-1.97, 6.01, 20.31], [-1.28, 2.79, 20.34], [-2.92, 1.49, 19.55], [-5.27, 4.73, 19.76], [-2.86, 4.09, 19.14], [-0.45, 0.88, 19.2], [-3.8, 6.16, 18.55], [-4.73, 2.83, 18.59], [-6.98, 5.85, 31.75], [-6.16, 2.59, 31.76], [-7.84, 1.3, 31.01], [-10.31, 4.55, 31.01], [-7.76, 3.93, 30.77], [-5.39, 0.68, 30.76], [-8.73, 5.86, 30.04], [-9.42, 2.62, 30.04], [-6.9, 0.91, 29.0], [-6.24, 4.16, 29.0], [-7.88, 2.84, 28.23], [-10.27, 6.09, 28.23], [-7.79, 5.53, 27.9], [-5.36, 2.28, 27.9], [-8.73, 0.96, 27.1], [-9.42, 4.21, 27.1], [-6.92, 2.61, 26.16], [-6.22, 5.86, 26.16], [-7.87, 4.55, 25.36], [-10.28, 1.3, 25.37], [-7.78, 0.72, 25.02], [-5.36, 3.97, 25.02], [-8.72, 2.66, 24.22], [-9.43, 5.91, 24.22], [-6.93, 4.34, 23.3], [-6.22, 1.09, 23.3], [-7.88, 6.29, 22.53], [-10.3, 3.0, 22.46], [-7.79, 2.46, 22.2], [-5.35, 5.7, 22.2], [-8.75, 4.39, 21.42], [-9.46, 1.11, 21.35], [-6.92, 6.03, 20.5], [-6.22, 2.78, 20.5], [-7.88, 1.48, 19.76], [-10.23, 4.75, 19.55], [-7.73, 4.1, 19.45], [-5.42, 0.85, 19.44], [-8.42, 6.08, 18.59], [-9.34, 2.91, 18.55], [-11.98, 5.85, 31.75], [-11.17, 2.59, 31.76], [-12.84, 1.3, 31.01], [-0.3, 4.55, 31.01], [-12.76, 3.93, 30.77], [-10.39, 0.68, 30.76], [-13.73, 5.86, 30.04], [-14.42, 2.62, 30.04], [-11.91, 0.91, 29.0], [-11.25, 4.16, 29.0], [-12.88, 2.84, 28.23], [-0.26, 6.09, 28.23], [-12.79, 5.53, 27.9], [-10.36, 2.28, 27.9], [-13.73, 0.96, 27.1], [-14.43, 4.21, 27.1], [-11.93, 2.61, 26.16], [-11.23, 5.86, 26.16], [-12.87, 4.55, 25.36], [-0.27, 1.3, 25.37], [-12.79, 0.72, 25.02], [-10.37, 3.97, 25.02], [-13.72, 2.66, 24.22], [-14.43, 5.91, 24.22], [-11.95, 4.32, 23.26], [-11.25, 1.07, 23.27], [-12.88, 6.25, 22.43], [-0.26, 3.0, 22.44], [-12.78, 2.44, 22.11], [-10.4, 5.69, 22.16], [-13.72, 4.37, 21.29], [-14.44, 1.12, 21.29], [-11.86, 6.04, 20.34], [-11.17, 2.76, 20.31], [-12.84, 1.45, 19.57], [-0.31, 4.7, 19.57], [-12.7, 4.14, 19.19], [-10.28, 0.84, 19.15], [-13.77, 6.05, 18.62], [-14.39, 2.79, 18.62]], "relaxed_positions_A": [[-11.27, 2.17, 6.64], [-11.26, 6.5, 7.26], [-9.39, 1.08, 8.04], [-11.26, 0.0, 9.56], [-9.39, 1.08, 10.34], [-11.26, 2.17, 11.1], [-9.41, 1.09, 12.63], [-11.31, 2.18, 13.41], [-11.26, 0.01, 14.14], [-11.31, 2.24, 15.67], [-11.24, 6.51, 16.4], [-9.42, 1.08, 16.95], [-13.14, 5.42, 6.64], [-13.14, 3.25, 7.26], [-11.26, 4.33, 8.04], [-13.14, 3.25, 9.56], [-11.27, 4.33, 10.34], [-13.14, 5.42, 11.1], [-11.29, 4.34, 12.63], [-13.16, 5.41, 13.44], [-13.16, 3.27, 14.25], [-13.14, 5.42, 15.72], [-13.19, 3.29, 16.69], [-11.21, 4.4, 17.29], [-7.51, 2.17, 6.64], [-7.51, 6.5, 7.26], [-5.63, 1.08, 8.04], [-7.51, 0.0, 9.56], [-5.64, 1.08, 10.34], [-7.51, 2.17, 11.1], [-5.63, 1.07, 12.63], [-7.51, 2.15, 13.39], [-7.52, 6.48, 14.15], [-7.48, 2.12, 15.67], [-7.56, 6.43, 16.47], [-5.68, 0.98, 17.16], [-9.39, 5.42, 6.64], [-9.39, 3.25, 7.26], [-7.51, 4.33, 8.04], [-9.39, 3.25, 9.56], [-7.51, 4.33, 10.34], [-9.39, 5.42, 11.1], [-7.51, 4.32, 12.63], [-9.4, 5.42, 13.37], [-9.39, 3.25, 14.1], [-9.4, 5.36, 15.62], [-9.41, 3.23, 16.38], [-7.46, 4.23, 17.16], [-3.76, 2.17, 6.64], [-3.76, 6.5, 7.26], [-1.88, 1.08, 8.04], [-3.76, 0.0, 9.56], [-1.88, 1.08, 10.34], [-3.76, 2.17, 11.1], [-1.85, 1.09, 12.63], [-3.74, 2.17, 13.37], [-3.75, -0.0, 14.1], [-3.74, 2.11, 15.63], [-3.73, 6.48, 16.38], [-1.93, 1.15, 17.29], [-5.64, 5.42, 6.64], [-5.63, 3.25, 7.26], [-3.76, 4.33, 8.04], [-5.63, 3.25, 9.56], [-3.76, 4.33, 10.34], [-5.63, 5.42, 11.1], [-3.73, 4.34, 12.63], [-5.64, 5.4, 13.4], [-5.63, 3.23, 14.15], [-5.66, 5.37, 15.67], [-5.58, 3.18, 16.47], [-3.72, 4.33, 16.95], [-0.01, 2.17, 6.64], [-0.0, 6.5, 7.26], [-13.14, 1.08, 8.04], [-0.0, 0.0, 9.56], [-13.14, 1.08, 10.34], [-0.0, 2.17, 11.1], [-13.15, 1.07, 12.63], [-15.0, 2.16, 13.44], [-15.0, 0.02, 14.25], [-0.01, 2.17, 15.72], [-14.96, 0.04, 16.69], [-12.98, 1.14, 17.13], [-1.88, 5.42, 6.64], [-1.88, 3.25, 7.26], [-0.0, 4.33, 8.04], [-1.88, 3.25, 9.56], [-0.01, 4.33, 10.34], [-1.88, 5.42, 11.1], [-15.0, 4.32, 12.63], [-1.83, 5.43, 13.41], [-1.88, 3.26, 14.14], [-1.83, 5.49, 15.67], [-1.9, 3.26, 16.4], [-0.16, 4.39, 17.13], [-1.98, 5.85, 31.84], [-1.16, 2.59, 31.84], [-2.83, 1.3, 31.09], [-5.31, 4.55, 31.09], [-2.75, 3.93, 30.85], [-0.38, 0.68, 30.84], [-3.73, 5.86, 30.12], [-4.41, 2.62, 30.12], [-1.9, 0.91, 29.09], [-1.24, 4.16, 29.09], [-2.88, 2.84, 28.31], [-5.27, 6.09, 28.31], [-2.78, 5.53, 27.98], [-0.35, 2.28, 27.98], [-3.72, 0.96, 27.19], [-4.42, 4.21, 27.18], [-1.92, 2.61, 26.25], [-1.22, 5.86, 26.25], [-2.86, 4.55, 25.45], [-5.28, 1.3, 25.45], [-2.78, 0.72, 25.11], [-0.36, 3.97, 25.1], [-3.72, 2.66, 24.31], [-4.43, 5.91, 24.31], [-1.9, 4.34, 23.35], [-1.19, 1.08, 23.33], [-2.83, 6.26, 22.53], [-5.26, 3.06, 22.61], [-2.75, 2.45, 22.23], [-0.36, 5.7, 22.17], [-3.7, 4.38, 21.41], [-4.39, 1.15, 21.49], [-2.0, 6.03, 20.37], [-1.29, 2.8, 20.4], [-2.94, 1.51, 19.61], [-5.27, 4.74, 19.82], [-2.89, 4.1, 19.22], [-0.47, 0.89, 19.25], [-3.81, 6.17, 18.59], [-4.77, 2.87, 18.62], [-6.98, 5.85, 31.84], [-6.16, 2.59, 31.84], [-7.84, 1.3, 31.09], [-10.31, 4.55, 31.09], [-7.76, 3.93, 30.85], [-5.39, 0.68, 30.84], [-8.73, 5.86, 30.12], [-9.42, 2.62, 30.12], [-6.9, 0.91, 29.09], [-6.24, 4.16, 29.09], [-7.88, 2.84, 28.31], [-10.27, 6.09, 28.31], [-7.79, 5.53, 27.98], [-5.36, 2.28, 27.98], [-8.73, 0.96, 27.19], [-9.42, 4.21, 27.18], [-6.92, 2.61, 26.25], [-6.22, 5.86, 26.25], [-7.87, 4.55, 25.45], [-10.28, 1.3, 25.45], [-7.78, 0.72, 25.11], [-5.36, 3.97, 25.1], [-8.72, 2.66, 24.31], [-9.43, 5.91, 24.31], [-6.93, 4.36, 23.37], [-6.21, 1.11, 23.37], [-7.89, 6.31, 22.61], [-10.31, 3.01, 22.53], [-7.8, 2.46, 22.27], [-5.34, 5.71, 22.27], [-8.75, 4.4, 21.49], [-9.45, 1.12, 21.41], [-6.93, 6.04, 20.58], [-6.22, 2.79, 20.58], [-7.87, 1.49, 19.82], [-10.21, 4.76, 19.61], [-7.73, 4.13, 19.51], [-5.42, 0.88, 19.51], [-8.37, 6.12, 18.62], [-9.33, 2.92, 18.59], [-11.98, 5.85, 31.84], [-11.17, 2.59, 31.84], [-12.84, 1.3, 31.09], [-0.3, 4.55, 31.09], [-12.76, 3.93, 30.85], [-10.39, 0.68, 30.84], [-13.74, 5.86, 30.12], [-14.42, 2.62, 30.12], [-11.91, 0.91, 29.09], [-11.25, 4.16, 29.09], [-12.88, 2.84, 28.31], [-0.26, 6.09, 28.31], [-12.79, 5.53, 27.98], [-10.36, 2.28, 27.98], [-13.73, 0.96, 27.19], [-14.43, 4.21, 27.18], [-11.93, 2.61, 26.25], [-11.23, 5.86, 26.25], [-12.87, 4.55, 25.45], [-0.27, 1.3, 25.45], [-12.79, 0.72, 25.11], [-10.37, 3.97, 25.1], [-13.72, 2.66, 24.31], [-14.44, 5.91, 24.31], [-11.96, 4.33, 23.33], [-11.25, 1.08, 23.35], [-12.88, 6.27, 22.5], [-0.26, 3.02, 22.5], [-12.79, 2.45, 22.17], [-10.39, 5.7, 22.23], [-13.72, 4.38, 21.34], [-14.44, 1.13, 21.34], [-11.86, 6.05, 20.4], [-11.15, 2.78, 20.37], [-12.82, 1.46, 19.61], [-0.32, 4.71, 19.61], [-12.68, 4.14, 19.25], [-10.26, 0.85, 19.22], [-13.79, 6.05, 18.68], [-14.37, 2.8, 18.68]], "largest_force_eV_per_A": 0.015}, "run_times": ["structure search with the learned potential PET-MAD and D3 (216 atoms): 382 s on 16 vCPUs (AMD EPYC).", "r²SCAN+rVV10 relaxation of a slab in our DFT code, 3 runs (96 to 216 atoms): 88 to 825 s each on 16 vCPUs (AMD EPYC).", "r²SCAN+rVV10 single point of a slab in our DFT code, 3 runs (96 to 216 atoms): 82 to 539 s each on 16 vCPUs (AMD EPYC, Intel Xeon)."]}